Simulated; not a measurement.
{"formula": "CsRbGa2H8", "space_group": "R-3m", "property": "refractive index and optical absorption", "method": {"name": "r²SCAN by independent particles, moved to HSE06's gap, without excitons, local fields, phonons or spin–orbit coupling", "program": "dft", "known_error": "In our tests on 54 crystals with direct gaps over 1.2 eV, it missed the refractive index measured below the gap by 3% on average, while Abbe numbers were about a quarter too high, and absorption near the edge was often only half the measured."}, "notes": ["Coordinates of k are in the reciprocal axes of the conventional cell.", "The remaining notes are on the crystal's structure and ground state.", "The gap in r²SCAN is typically 20 to 30% too narrow, by our tests."], "values": {"refractive_index_at_long_wavelengths": 1.6, "electronic_permittivity": 2.57, "refractive_index_at_589_nm": 1.63, "birefringence_at_long_wavelengths": 0.005, "birefringence_at_589_nm": 0.005, "abbe_number": 32, "onset_of_direct_absorption_at_1_per_μm_eV": 5.96, "onset_above_band_gap_eV": 0.27, "onset_of_direct_absorption_at_10_per_μm_eV": 6.11, "direct_absorption_at_589_nm_per_μm": 0, "efficiency_of_an_ideal_solar_cell_0.5_μm_thick_by_direct_absorption_percent": 0.0}, "structure": {"cell": {"a": 5.531, "c": 25.544}, "sites": [["Cs", "3a", 0, 0, 0], ["Rb", "3b", 0, 0, 0.5], ["Ga", "6c", 0, 0, 0.2478], ["H", "6c", 0, 0, 0.3102], ["H", "18h", 0.1562, 0.8438, 0.7725]], "relaxed_in": "r²SCAN", "starting_structure": "a calculated one from the Alexandria database"}, "ground_state": {"method": "r²SCAN", "program": "dft", "energy_above_hull_meV_per_atom": 10, "magnetic_order": "none"}, "notes_on_the_results": {"notes": ["Every transition is moved up by 0.69 eV, which makes the least direct gap 5.96 eV, as in HSE06. The band gap in HSE06 is 5.68 eV, and without phonons nothing is absorbed between the two.", "The transition across r²SCAN's least direct gap, at the zone-boundary point k = (0, 0.5, 1), is allowed: its Kane energy 2|p|²/m is 1.57 eV, as a mean over polarisations (0.59 across c and 3.5 along c). That is summed over the 2 transitions within about 0.03 eV of the lowest. Another strong transition lies only 0.09 eV higher, and isn't counted.", "The polarisations' onsets lie close together: their spread, from where one reaches 1 per μm to where all do, is 0.01 eV.", "Up to 13 eV, the mean ε₂, smoothed by 0.1 eV, has peaks of 4.6 at 7.3 eV, 3.6 at 8.2 eV, 3.7 at 9.1 eV and 1.5 at 12.6 eV.", "The onsets share the error of HSE06's gap. In our tests on crystals other than halides to which it gave 4 to 6 eV, HSE06 missed 14 measured band gaps by 0.4 eV on average, nearly always too narrow, and 28 edges of absorption by as much, either way."]}, "run_times": {"this_property": ["HSE06 single point with band energies (12 atoms, 25 k-points, bands at 3 k-points): 10 s on 16 vCPUs (AMD EPYC).", "r²SCAN single point with independent-particle optics (12 atoms, 108 k-points, 71 bands, k·p interpolation between the k-points): 38 s on 4 vCPUs (Intel Xeon).", "r²SCAN single point with independent-particle optics (12 atoms, 108 k-points, 1 k-point for the optics, 27 empty bands): 10 s on 4 vCPUs (Intel Xeon).", "Together these used 5.9 vCPU-minutes."]}}